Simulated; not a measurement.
{"formula": "Sc5HfRu6", "space_group": "Immm", "property": "Bader charges", "method": {"name": "r²SCAN, with Bader's analysis of the density", "program": "our DFT code", "known_error": "In our tests on over 100 crystals, our DFT code's and VASP's mean charges of an element differed by 0.01 e in the median, and by about 0.3 e at most, in perchlorates, where our DFT code's match a calculation with all the electrons."}, "notes": ["A Bader charge is not an oxidation state: in a salt it's usually smaller, and in an alloy it also counts how the atoms share the space.", "Our own script averages the atoms' charges, and gives any maximum of the density on a bond between two like atoms of a non-metal or metalloid to those atoms.", "Electrons between the atoms, as in an electride, count as an atom's unless the density has a maximum there.", "The values leave out spin–orbit coupling."], "values": {"mean_charges_e": {"Sc": 1.49, "Hf": 1.46, "Ru": -1.49}, "mean_basin_volumes_Å3": {"Sc": 10.0, "Hf": 13.2, "Ru": 22.2}}, "structure": {"cell": {"a": 4.524, "b": 6.396, "c": 13.567}, "sites": [["Sc", "2a", 0, 0, 0], ["Sc", "4i", 0, 0, 0.3319], ["Sc", "4j", 0.5, 0, 0.1662], ["Hf", "2d", 0.5, 0, 0.5], ["Ru", "4h", 0, 0.2466, 0.5], ["Ru", "8l", 0, 0.2519, 0.1654]], "relaxed_in": "r²SCAN", "starting_structure": "a calculated one from the Alexandria database"}, "ground_state": {"method": "r²SCAN", "program": "our DFT code", "energy_above_hull_meV_per_atom": 0, "magnetic_order": "none"}, "run_times": {"this_property": ["Our DFT code, r²SCAN single point with Bader charges (12 atoms, 480 k-points): 14 s on 16 vCPUs (AMD EPYC)."]}}